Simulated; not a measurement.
{"formula": "BaSrCu2O4", "space_group": "P4/mmm", "property": "magnetic ordering temperature, exchange couplings and magnons", "method": {"name": "r²SCAN linear response, with a classical Monte Carlo", "program": "The DFT code and UppASD 6.0.2"}, "notes": ["The spins are turned slightly, with all the electrons free to relax, and the energy is mapped on E = −Σ J e·e over pairs of unit vectors, so a positive J favours parallel spins.", "The response leaves out the U with which the crystal was relaxed.", "The Curie–Weiss temperature is much rougher than an ordering temperature, and can have the wrong sign where couplings compete.", "A coupling's neighbours are the number of such pairs that an atom of its first site has, on average.", "With the same couplings, quantum spins S would have mean-field and Curie–Weiss temperatures (S + 1)/S times as large as these classical ones.", "The remaining notes are on the crystal's structure and ground state.", "In our tests on ten oxides and oxychlorides of divalent Cu, the gap in r²SCAN with a U missed measured ones by 0.4 eV on average, and was from 1.0 too narrow to 0.4 too wide.", "r²SCAN+U can choose the wrong magnetic order, or give one to a crystal that really has none."], "caution": "Some of these results are doubtful; see the notes after them.", "values": {"neel_temperature_K": 155, "mean_field_temperature_K": 310, "curie_weiss_temperature_K": -367, "model_keeps_the_order": true, "magnon_bandwidth_meV": 511, "fastest_magnon_speed_km_per_s": 120, "slowest_magnon_speed_km_per_s": 21, "mean_spins_with_what_they_induce_μB": {"Cu": 0.57}, "chief_couplings": [{"pair": "Cu–Cu", "distance_Å": 3.33, "neighbours": 1, "spins": "opposed", "J_meV": -0.7}, {"pair": "Cu–Cu", "distance_Å": 3.91, "neighbours": 1, "spins": "opposed", "J_meV": -0.32}, {"pair": "Cu–Cu", "distance_Å": 3.95, "neighbours": 4, "spins": "opposed", "J_meV": -18.2}, {"pair": "Cu–Cu", "distance_Å": 5.59, "neighbours": 4, "spins": "parallel", "J_meV": 7.2}, {"pair": "Cu–Cu", "distance_Å": 7.91, "neighbours": 4, "spins": "parallel", "J_meV": -11.1}, {"pair": "Cu–Cu", "distance_Å": 8.84, "neighbours": 8, "spins": "opposed", "J_meV": -2.0}, {"pair": "Cu–Cu", "distance_Å": 11.18, "neighbours": 4, "spins": "parallel", "J_meV": 4.4}]}, "structure": {"cell": {"a": 3.953, "c": 7.239}, "sites": [["Ba", "1a", 0, 0, 0], ["Sr", "1b", 0, 0, 0.5], ["Cu", "2h", 0.5, 0.5, 0.2698], ["O", "4i", 0, 0.5, 0.266]], "relaxed_in": "r²SCAN+U (U = 3 eV on Cu)", "starting_structure": "a calculated one from the Materials Project"}, "ground_state": {"method": "r²SCAN+U", "program": "dft", "energy_above_hull_meV_per_atom": 37, "magnetic_order": "antiferromagnetic"}, "notes_on_the_results": {"notes": ["In this calculation it is an insulator, with a gap of 0.25 eV. That is judged on a k-mesh, between whose points so narrow a gap may close.", "All of one atom's couplings add up to: Cu +80.2 meV. In such a sum each counts as positive where it favours this order. The model fades them out between 7 and 14 Å, and each sum is of the faded ones, though the chief couplings are given whole. In the model, parallel spins lie 88 meV per spin above this order, with the structure held.", "In the model this order is stable against every small turn, so no spiral, canting or other order lies lower.", "In one direction its order has next to no stiffness, since its layers or chains are hardly coupled or since couplings cancel, and a lone layer or chain of such spins never quite orders. So the Monte Carlo's figure is only an estimate: the temperature at which the order spreads across the finite sample that was simulated, or across one of its layers. Whether and where the real crystal orders would depend on its anisotropy and on quantum fluctuations, which are left out. Couplings that oppose this order cancel 35% of those that favour it. The Monte Carlo's figure is sensitive to errors in that share.", "The magnons are from linear spin-wave theory without anisotropy. The highest magnons lie above this calculation's gap of about 0.25 eV, though the theory assumes that they lie far below the electrons' own excitations. So their bandwidth may be far too high.", "The response is on a k-mesh of 567 points, with a smearing of 0.1 eV. The DFT code warned that this smearing is too wide for a gap on that mesh, so the couplings may be far from those at 0 K.", "On Cu, r²SCAN's magnons are probably too high, as Sr₂CuO₂Cl₂'s are by nearly half."]}, "run_times": {"this_property": ["r²SCAN single point (16 atoms, 64 k-points, spin-polarised, light settings): 40 s on 4 vCPUs (Intel Xeon).", "r²SCAN single point with exchange couplings (16 atoms, 567 k-points, spin-polarised): 10 min on 16 vCPUs (Intel Xeon).", "UppASD, classical Heisenberg Monte Carlo temperature scan with the model's ground state and spin waves (4 spins and 404 couplings per cell, supercells of some thousands of spins): 5.6 min on 2 vCPUs (AMD EPYC).", "Together these used 3.0 vCPU-hours."]}}